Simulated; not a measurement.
{"formula": "CaMnPH", "space_group": "P4/nmm", "property": "relaxed structure and formation energy", "method": {"name": "r²SCAN", "program": "dft", "known_error": "On compounds other than oxides and halides in our tests, it missed measured formation enthalpies by 0.06 eV per atom and volumes by 1.6% on average. Its competing phases and elements may have used any of our builds. Put on one zero, their energies agreed within 0.13 meV per atom in nine of ten, but about one magnetic run in fifty ended in another state."}, "notes": ["A learned potential took the relaxation's first steps, and DFT finished it. No distortion of lower symmetry was looked for, except any that an order of spins or orbitals brings, so the crystal may be unstable against one.", "The hull is built from a list of measured and predicted phases of these elements, in the same method. Most of those were relaxed by a learned potential and then loosely by DFT, which in a few left the potential's cell as it was.", "In our tests the cohesive energies of 22 transition metals missed by 0.4 eV per atom on average, and a compound carries its elements' errors in proportion.", "The formation energy leaves out zero-point energy, which matters with so much hydrogen.", "Our list of phases has no other structure of this formula, so none was compared.", "r²SCAN can choose the wrong magnetic order, or give one to a crystal that really has none."], "caution": "Some of these results are doubtful; see the notes after them.", "structure": {"origin_choice": 2, "cell": {"a": 3.91, "c": 8.259}, "sites": [["Ca", "2c", 0.25, 0.25, 0.3529], ["Mn", "2a", 0.75, 0.25, 0], ["P", "2c", 0.25, 0.25, 0.8276], ["H", "2b", 0.75, 0.25, 0.5]], "relaxed_in": "r²SCAN", "before_relaxation": {"source": "a calculated one, made by putting other elements into a structure from the Materials Project or the Crystallography Open Database and relaxing it with the learned potential PET-OMat", "space_group": "P4/nmm", "origin_choice": 2, "cell": {"a": 3.73, "c": 8.309}, "sites": [["Ca", "2c", 0.25, 0.25, 0.3455], ["Mn", "2a", 0.75, 0.25, 0], ["P", "2c", 0.25, 0.25, 0.8415], ["H", "2b", 0.75, 0.25, 0.5]]}}, "values": {"formation_energy_eV_per_atom": -0.913, "energy_above_hull_meV_per_atom": 0, "cohesive_energy_eV_per_atom": 3.67, "band_gap_eV": 0.56, "gap_is_direct": false, "least_direct_gap_eV": 0.95, "density_g_per_cm3": 3.34, "volume_Å3_per_atom": 15.78, "magnetic_order": "antiferromagnetic", "kind_of_order_is_decided_in_this_method": true, "net_moment_μB_per_formula_unit": 0.0, "dimensions_of_bonding": 3, "is_polar": false, "nearest_neighbours_Å": {"Ca–H": 2.3, "Mn–P": 2.42}, "neighbours": {"Ca": "4 H at 2.30 Å and 4 P at 3.14 Å [CaH₄P₄ square antiprism]", "Mn": "4 P at 2.42 Å and 4 Mn at 2.76 Å [MnP₄ tetrahedron]", "P": "4 Mn at 2.42 Å and 4 Ca at 3.14 Å", "H": "4 Ca at 2.30 Å"}, "shortest_distances_of_other_pairs_Å": {"Ca–Mn": 3.51, "Ca–Ca": 3.68}, "lowest_mixture_of_other_formulas": [{"formula": "CaMn2P2", "space_group": "P-3m1", "share_of_atoms": 0.625, "formation_energy_eV_per_atom": -0.989, "structure_is_from": "the Materials Project"}, {"formula": "CaH2", "space_group": "Pnma", "share_of_atoms": 0.375, "formation_energy_eV_per_atom": -0.673, "structure_is_from": "the Materials Project"}], "energy_above_that_mixture_meV_per_atom": -43}, "notes_on_the_results": {"notes": ["Through its 4 P and 4 H, Ca shares faces with 4 Ca, edges with 4 Ca and 4 Mn, and corners with 4 Ca and 8 Mn. Through its 4 P, Mn shares edges with 4 Ca and 4 Mn, and corners with 8 Ca and 4 Mn (Mn–P–Mn 108°).", "The formation energy is relative to fcc Ca, antiferromagnetic δ-Mn (lower in r²SCAN than its usual form), black P (measured enthalpies usually start from red P or else from white P, which lies higher) and H₂ molecules.", "The relaxed crystal is itself among the listed phases, one from our own calculations.", "The band gap is indirect, from Z to M. The least direct gap lies at Z.", "Without a U, the gap in r²SCAN of a compound with moments on an open d shell can be several times too narrow."]}, "run_times": {"relaxation_and_ground_state": ["r²SCAN single point, 26 runs: from 5 s (8 atoms, 392 k-points, spin-polarised, light settings) to 2.9 min (32 atoms, 96 k-points, spin-polarised, light settings) on 4 vCPUs, summing to 11 min.", "r²SCAN single point, 13 runs (spin-polarised, light settings): from 10 s (16 atoms, 256 k-points) to 32 s (32 atoms, 128 k-points) on 16 vCPUs, summing to 3.4 min.", "r²SCAN single point (32 atoms, 128 k-points, spin-polarised, light settings): 4 s on one H100 GPU.", "r²SCAN relaxation, 5 runs (spin-polarised): from 19 s (8 atoms, 384 k-points, 7 steps) to 57 s (16 atoms, 96 k-points, 7 steps) on 4 vCPUs (Intel Xeon), summing to 2.4 min.", "r²SCAN single point with band energies (8 atoms, 294 k-points, bands at 123 k-points, spin-polarised): 20 s on 16 vCPUs (Intel Xeon).", "r²SCAN single point with band energies, 2 runs (8 atoms, 294 k-points, spin-polarised): 23 s (bands at 7 k-points) and 27 s (bands at 16 k-points) on 4 vCPUs (Intel Xeon).", "Together these used 1.9 vCPU-hours and 4 s of an H100."]}}